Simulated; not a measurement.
{"formula": "Zr6CuAl", "space_group": "I4/mmm", "property": "plasma frequency and Fermi velocity", "method": {"name": "r²SCAN", "program": "The DFT code and BoltzTraP2 26.3.1", "known_error": "In our tests on 28 metals, its plasma frequencies missed the measured ones by 13% in the median and were mostly too high, most of all in the magnets Fe and FeSn, at 1.7 and 2.6 times the measured."}, "notes": ["BoltzTraP2 interpolated the bands from 278 irreducible k-points. The sums over the Fermi surface are at 300 K, without spin–orbit coupling. The plasma frequency is Drude's, unscreened. All electrons are taken to have one mean free path λ, which isn't calculated. Correlations that make electrons heavier are left out."], "values": {"plasma_frequency_eV": 3.72, "rms_fermi_velocity_1e5_m_per_s": 3.37, "resistivity_times_mean_free_path_1e-16_ohm_m2": 12.9, "lowest_plasma_frequency_eV": 2.64, "highest_plasma_frequency_eV": 4.15, "resistivity_times_mean_free_path_along_best_axis_1e-16_ohm_m2": 10.2, "resistivity_times_mean_free_path_along_worst_axis_1e-16_ohm_m2": 26.9}, "structure": {"cell": {"a": 4.561, "c": 16.176}, "sites": [["Zr", "4e", 0, 0, 0.2496], ["Zr", "8g", 0, 0.5, 0.1123], ["Cu", "2a", 0, 0, 0], ["Al", "2b", 0, 0, 0.5]], "relaxed_in": "r²SCAN", "starting_structure": "a calculated one from the Alexandria database"}, "ground_state": {"method": "r²SCAN", "program": "dft", "energy_above_hull_meV_per_atom": 91, "magnetic_order": "none"}, "notes_on_the_results": {"notes": ["The plasma frequency is 4.15 eV in the ab plane and 2.64 along c, with a root mean square of 3.72. On their own k-mesh, these sums have 0.98 states per eV and atom at the Fermi level.", "The resistivity times λ is 10.2 × 10⁻¹⁶ Ω m² in the ab plane and 26.9 along c, with a harmonic mean of 12.9."]}, "run_times": {"this_property": ["r²SCAN single point with band energies, 2 runs (8 atoms, 288 k-points): 13 s (bands at 48 k-points) and 15 s (bands at 117 k-points) on 4 vCPUs.", "r²SCAN single point with band energies, 3 runs (8 atoms, 288 k-points): from 6 s (bands at 278 k-points) to 13 s (bands at 320 k-points) on 16 vCPUs (AMD EPYC), summing to 30 s.", "BoltzTraP2, band interpolation and Boltzmann transport, 3 runs (8 atoms, 9 bands): from 3 s (48 irreducible k-points) to 5 s (278 irreducible k-points) on 4 vCPUs (AMD EPYC), summing to 12 s.", "Together these used 11 vCPU-minutes."]}}